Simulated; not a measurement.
{"material": "amorphous Ti₇₄Nb₂₀Pb₆ oxide", "nominal_atomic_percent": {"Nb": 6.58, "O": 67.11, "Pb": 1.97, "Ti": 24.34}, "how_its_cells_were_made": "The learned potential PET-MAD-S 1.6 cooled 6 melts of about 99 atoms (starting temperature 2900 to 3200 K) at 65 to 70 K/ps, with its pressure corrected to DFT's, to 45% of their starting temperature, and then to 300 K in a few ps. VASP, in r²SCAN+rVV10 without spin, then relaxed each glass's atoms and volume at 0 K. Springs kept the hot anions from pairing. So fast a quench leaves more disorder than a real glass has, and the composition may really crystallise or unmix.", "cells": 6, "density": {"method": "The volume that VASP's r²SCAN+rVV10 gave after the learned potential's quench.", "known_error": "It was 4% from the measured density (root mean square) in 45 oxide glasses and dense films.", "g_per_cm3": 4.49}, "thermal_conductivity": {"method": "Calculated by the harmonic theory of Allen and Feldman, in r²SCAN+rVV10 without spin, by our plane-wave PAW DFT code. That relaxed each cell's atoms again at its volume, to 0.003 eV/Å, and found its force constants by perturbation theory, at 500 eV and Γ. They were interpolated to 4×4×4 wavevectors, with the long-ranged forces of the Born charges. A mode's diffusivity sums its couplings to the others by the heat flux, and we gave that sum's delta function a Gaussian's standard deviation of 1.1 to 1.2 meV, which is four spacings of the lower half of the modes. The modes have Bose–Einstein statistics, and the structure is frozen at every temperature. Anharmonicity, the long free paths of sound waves, any electrons' heat and a film's interfaces are left out.", "known_error": "It usually reads low, and it failed its check on films. For about 55 bulk oxide glasses at room temperature, it gave a median 0.8 of the measured value, and 0.65 to 1.1 for eight in ten. About a quarter of those were measured as diffusivities, which we multiplied by our own heat capacities. For 19 oxide and nitride films the median was 0.8 too, but that range was 0.5 to 1.6, and it predicted the changes between one laboratory's films no better than assuming none. In–Zn and In–Ga–Zn oxides read 0.45 to 0.75, and no oxide of Hf or Zr could be checked. Other temperatures are nearly unchecked, and the cold values can be much lower still, as Si₃N₄'s was at 100 K.", "numerical_tests": "In tests on three to fourteen oxide cells each, other k-points, a higher cutoff or HSE06 moved the value at 300 K by under 2%. Twice the atoms moved Al₂O₃'s by 2%, and SiO₂'s by −1 ± 8%. VASP's force constants, with our own sum, agreed within 3% in two cells.", "cautions": ["Some of these results are doubtful; see the notes after them."], "at_300_k_w_per_m_k": 1.03, "its_standard_error_over_the_cells": 0.03, "by_cell_at_300_k_w_per_m_k": {"1": 1.07, "2": 0.95, "3": 1.05, "4": 1.08, "5": 0.947, "6": 1.08}, "thermal_diffusivity_at_300_k_mm2_per_s": 0.408, "by_temperature_w_per_m_k": {"100 K": 0.465, "150 K": 0.681, "200 K": 0.837, "250 K": 0.95, "300 K": 1.03, "400 K": 1.13, "500 K": 1.19, "600 K": 1.23}, "notes_on_the_results": {"cautions": ["In cells 1 and 3, some interpolated modes away from Γ are imaginary, and are left out."]}}, "minimum_thermal_conductivity": {"method": "Cahill and Pohl's formula, for comparison, with the speeds of sound from Voigt's averages of VASP's r²SCAN+rVV10 elastic constants. For those a learned potential proposed how the ions follow a strain.", "known_error": "For about 75 oxides and nitrides, the value at 300 K was a median 1.0 times the measured one, and 0.7 to 1.6 for eight in ten. Such cells' Young's moduli average about a fifth under the measured ones, so the speeds are probably a tenth low.", "longitudinal_and_transverse_speeds_km_per_s": [5.61, 2.98], "at_300_k_w_per_m_k": 1.1, "at_high_temperature_w_per_m_k": 1.2}, "thermodynamics": {"method": "Our harmonic sums over the same r²SCAN+rVV10 modes of our DFT code, at constant volume.", "known_error": "They weren't checked against measurements. They leave out anharmonicity, expansion, the glass transition and the configurational entropy.", "heat_capacity_j_per_g_k": {"100 K": 0.212, "150 K": 0.335, "200 K": 0.433, "250 K": 0.507, "300 K": 0.562, "400 K": 0.633, "500 K": 0.673, "600 K": 0.698}, "vibrational_entropy_at_300_k_j_per_k_and_mole_of_atoms": 18.3, "zero_point_energy_mev_per_atom": 72.8}, "vibrations": {"method": "Our sums over the same harmonic r²SCAN+rVV10 modes and Allen–Feldman diffusivities of our DFT code, with the cells pooled. A participation ratio is 1 where all atoms share a mode's energy equally.", "known_error": "They weren't checked against measurements. In four cells of various glasses, VASP's wavenumbers agreed within about 5 cm⁻¹ (root mean square). So small a cell describes the lowest band poorly, and overstates a localised mode's participation ratio.", "columns": ["per cent of the modes", "their mean diffusivity in mm²/s", "per cent of the conductivity at 300 K", "their mean participation ratio at Γ", "per cent of the infrared intensity at Γ, by the Born charges of every cell"], "by_wavenumber_per_cm": {"0 to 50": [1.8, 0.741, 4.3, 0.06, 0.2], "50 to 100": [5.2, 0.537, 9.1, 0.24, 1.0], "100 to 150": [7.2, 0.531, 12.3, 0.41, 1.8], "150 to 200": [8.4, 0.486, 12.9, 0.44, 3.3], "200 to 250": [9.0, 0.444, 12.1, 0.47, 6.6], "250 to 300": [8.8, 0.427, 10.9, 0.47, 8.3], "300 to 350": [8.1, 0.391, 8.7, 0.47, 9.4], "350 to 400": [7.3, 0.349, 6.5, 0.45, 8.5], "400 to 450": [7.0, 0.32, 5.4, 0.42, 9.7], "450 to 500": [6.9, 0.294, 4.5, 0.4, 10.2], "500 to 550": [6.3, 0.295, 3.7, 0.37, 11.1], "550 to 600": [5.6, 0.278, 2.9, 0.35, 9.4], "600 to 650": [4.7, 0.281, 2.2, 0.33, 7.8], "650 to 700": [3.2, 0.233, 1.1, 0.26, 5.0], "700 to 750": [1.9, 0.287, 0.7, 0.27, 2.0], "750 to 800": [2.6, 0.323, 1.0, 0.27, 1.9], "800 to 850": [2.6, 0.346, 0.9, 0.22, 1.6], "850 to 900": [2.0, 0.3, 0.5, 0.19, 1.1], "900 to 950": [1.2, 0.23, 0.2, 0.09, 1.0], "950 to 1000": [0.2, 0.147, 0.0, 0.08, 0.3]}}, "dielectric_response": {"method": "Perturbation theory in r²SCAN+rVV10 by our DFT code, on a shifted 2×2×2 mesh, with the ions' part from the harmonic modes at Γ. One soft mode can dominate that part in a cell, so these are medians over every cell.", "known_error": "These weren't themselves checked against measurements. In 356 oxide cells both constants were a median 2% above those of a method in VASP, whose static constant erred by about 25% against measured oxides. That one was 1.6 to 1.8 times too high for five of nine films with much La or Zr, and only 0.4 to 0.6 of the four highest measured constants, those of Nb₂O₅, SrTa₂O₆, LaLuO₃ and a bismuth borate.", "electronic_dielectric_constant": 5.54, "static_dielectric_constant": 32.2, "mean_born_charges_e": {"Nb": 6.44, "O": -2.68, "Pb": 3.53, "Ti": 5.31}}, "run_times": ["r²SCAN+rVV10 relaxation, perturbation theory with a field and Allen–Feldman sums in our DFT code, 6 runs (97 to 104 atoms): 477 to 688 s each on 16 vCPUs (AMD EPYC)."]}